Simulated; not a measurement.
{"formula": "AgAu5Zn8", "space_group": "I-4", "property": "relaxed structure and formation energy", "method": {"name": "r²SCAN", "program": "dft", "known_error": "On alloys and other crystals with few anions or none in our tests, it missed measured formation enthalpies by 0.05 eV per atom and volumes by 1.5% on average. Its competing phases and elements may have used any of our builds. Put on one zero, their energies agreed within 0.13 meV per atom in nine of ten, but about one magnetic run in fifty ended in another state."}, "notes": ["A learned potential took the relaxation's first steps, and DFT finished it. No distortion of lower symmetry was looked for, except any that an order of spins or orbitals brings, so the crystal may be unstable against one.", "The values with spin–orbit coupling rest on a further run, with no atom moved. All the others leave it out.", "The hull is built from a list of measured and predicted phases of these elements, in the same method. Most of those were relaxed by a learned potential and then loosely by DFT, which in a few left the potential's cell as it was.", "In our tests the cohesive energies of 22 transition metals missed by 0.4 eV per atom on average, and a compound carries its elements' errors in proportion.", "The states at the Fermi level are averaged over about 0.1 eV.", "A label such as Au1 counts that element's sites, in the structure's order.", "The formation energy is relative to fcc Ag, fcc Au and hcp Zn.", "Our list of phases has no other structure of this formula, so none was compared."], "values": {"formation_energy_eV_per_atom": -0.123, "energy_above_hull_meV_per_atom": 72, "cohesive_energy_eV_per_atom": 2.39, "band_gap_eV": 0.0, "states_at_fermi_level_per_eV_per_atom": 0.28, "unenhanced_sommerfeld_coefficient_mJ_per_K2_per_mol_of_atoms": 0.66, "density_g_per_cm3": 11.72, "volume_Å3_per_atom": 16.35, "magnetic_order": "none", "formation_energy_with_spin_orbit_eV_per_atom": -0.133, "band_gap_with_spin_orbit_eV": 0.0, "states_at_fermi_level_with_spin_orbit_per_eV_per_atom": 0.27, "dimensions_of_bonding": 3, "is_polar": false, "nearest_neighbours_Å": {"Ag–Zn": 2.61, "Au–Zn": 2.62}, "neighbours": {"Ag": "8 Zn (4 at 2.61 and 4 at 3.28 Å)", "Au1": "8 Zn (4 at 2.62 and 4 at 2.66 Å) [distorted triangular dodecahedron]", "Au2": "8 Zn at 2.63 to 2.84 Å and 2 Au at 3.02 Å", "Zn1": "5 Au at 2.64 to 2.84 Å, 5 Zn (2 at 2.67, 1 at 2.79 and 2 at 3.12 Å) and 1 Ag at 3.28 Å", "Zn2": "1 Ag at 2.61 Å, 5 Au at 2.62 to 2.74 Å and 3 Zn (1 at 2.67, 1 at 2.76 and 1 at 2.79 Å)"}, "shortest_distances_of_other_pairs_Å": {"Ag–Au": 3.4}, "lowest_mixture_of_other_formulas": [{"formula": "Au2Zn3", "space_group": "Cmcm", "share_of_atoms": 0.595, "formation_energy_eV_per_atom": -0.211, "structure_is_from": "Alexandria"}, {"formula": "AgAuZn", "space_group": "P6_3/mmc", "share_of_atoms": 0.214, "formation_energy_eV_per_atom": -0.169, "structure_is_by_analogy": true}, {"formula": "AuZn3", "space_group": "Pm-3n", "share_of_atoms": 0.191, "formation_energy_eV_per_atom": -0.18, "structure_is_from": "the Materials Project"}], "energy_above_that_mixture_meV_per_atom": 72}, "structure": {"cell": {"a": 7.359, "c": 8.456}, "sites": [["Ag", "2a", 0, 0, 0], ["Au", "2c", 0, 0.5, 0.25], ["Au", "8g", 0.1399, 0.2842, 0.6677], ["Zn", "8g", 0.0726, 0.1666, 0.3536], ["Zn", "8g", 0.0981, 0.3402, 0.986]], "relaxed_in": "r²SCAN", "before_relaxation": {"source": "a calculated one from the Alexandria database", "space_group": "I-4", "cell": {"a": 7.775, "c": 7.927}, "sites": [["Ag", "2a", 0, 0, 0], ["Au", "2c", 0, 0.5, 0.25], ["Au", "8g", 0.1263, 0.2787, 0.6495], ["Zn", "8g", 0.0702, 0.1632, 0.3228], ["Zn", "8g", 0.0998, 0.3301, 0.9828]]}}, "notes_on_the_results": {"notes": ["No lower state came from starting with parallel spins."]}, "run_times": {"relaxation_and_ground_state": ["The learned potential PET-MAD, first guess at the structure, which DFT may not use (14 atoms): 11 s on 4 vCPUs (Intel Xeon).", "r²SCAN single point, 2 runs (14 atoms): 25 s (45 k-points, spin-polarised) and 47 s (192 k-points, light settings) on 4 vCPUs (Intel Xeon).", "r²SCAN single point, 3 runs (14 atoms): from 14 s to 15 s (both of those: 192 k-points, spin-polarised, light settings) on 16 vCPUs (Intel Xeon), summing to 43 s.", "r²SCAN relaxation, 2 runs (14 atoms, 192 k-points): 24 s (7 steps) and 27 s (2 steps) on 16 vCPUs (Intel Xeon).", "r²SCAN single point with band energies (14 atoms, 192 k-points, bands at 149 k-points): 45 s on 16 vCPUs (Intel Xeon).", "r²SCAN single point with density of states (14 atoms, 108 k-points, 864-point k-mesh for the density of states): 24 s on 16 vCPUs (Intel Xeon).", "r²SCAN+SOC single point with density of states (14 atoms, 108 k-points, 864-point k-mesh for the density of states): 89 s on 16 vCPUs (Intel Xeon).", "Together these used 73 vCPU-minutes."]}}